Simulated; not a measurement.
{"property": "migration barrier of a dopant or an impurity", "host": "BeO", "host_structure": "wurtzite", "guest": "Sb", "defect": "interstitial Sb", "charge": -1, "unpaired_electrons": 0, "choice_of_charge": "A rough first look in r²SCAN tried the charges +5, +3, +1 and −1. This one was taken as the lowest of those over part of the gap. It needn't be the stable one at a given Fermi level.", "definition": "The highest point of the lowest path that was found on which the guest can travel without end in at least one direction, counted from the defect's lowest form (a form is a relaxed local minimum), at a fixed charge and spin. As for diffusion in equilibrium, the path needn't pass through that form, though a guest that starts there has to get out of it first. The guest may take a host atom's site while that atom stays beside it (within 3.3 Å for the lowest form, unless the path has a lower one, and about 4.6 Å on the way, or 0.3 Å more in the larger cell). It leaves out the energy to form the defect, and any trapping at others.", "method": "Plane-wave PAW DFT in our DFT code, on the host's r²SCAN lattice, with the supercell fixed and all atoms free. Forms were relaxed from many starts and joined by climbing-image elastic bands, in r²SCAN at 420 eV, in 144 sites with one mean-value k-point. The search then went on from its low forms and hops in 432 sites with the Γ point. In all it took 171 relaxations and 184 bands in r²SCAN. r²SCAN's barrier is from single points on the deciding structures, at 520 eV with one mean-value k-point. HSE06's adds to each of those the change from r²SCAN to HSE06 in the 144-site cell, where both relaxed the forms and the bands. HSE06 had no search of its own. The barrier has no spin polarisation. Single points at 420 eV, with the searches' k-points, then tested the lowest form and the highest saddle against r²SCAN's triplet and, if that lay under 2.5 eV above, against a start with opposite spins. Warnings about magnetism can come from those. A charged cell has a uniform background, and no correction, which would nearly cancel in a barrier. There is no zero-point, thermal, spin–orbit or added dispersion term.", "known_errors": "Against measured barriers of interstitials, r²SCAN missed 13 in covalent semiconductors, mostly silicon, by 0.11 eV on average (at worst 0.75 too low); 5 of H, Li and He in TiO₂, SnO₂ and In₂O₃ by 0.42 eV on average (at worst 1.15 too low); and 10 loosely measured ones, most in nitrides, by 0.43 eV on average (at worst 1.15 too low). HSE06 did about as well. None was of a halogen or in HfO₂, ZrO₂ or Al₂O₃, and a measured barrier can include trapping or be along a harder direction. The search can miss a lower form or path. A second one, with other random starts and twice the effort, moved 3 of 97 barriers by over 0.1 eV. VASP, on the same structures, came within 0.02 eV of 18 r²SCAN barriers of closed-shell defects in hosts with a gap, on average, and 0.11 at worst.", "migration_barrier_eV": {"r2SCAN": 1.21, "HSE06": 1.21}, "r2SCAN_barrier_is_for_travel": "within the (0 0 1) plane", "directions": {"about": "These are r²SCAN's as relaxed, and those by extent count from form A. Directions and planes are in the conventional cell, and stand for their equivalents, which together may span more dimensions than one path does. All but the lowest had a lighter search, and so are upper bounds.", "r2SCAN_barriers_by_extent_of_travel_eV": {"within the (0 0 1) plane": 1.21, "in all three dimensions": 1.33}}, "path": {"about": "Structures and energies here are r²SCAN's as relaxed, before the final single points, and energies count from form A. A letter stands for all of a form's copies by symmetry, and a hop may be taken either way. Up to five of the lowest forms are listed, with those on the path. Other atoms than those named may lie well off their sites.", "forms": {"A": {"r2SCAN_energy_eV": 0.0, "is": "Sb 0.9 Å from a site of O, with a displaced Be atom 2.1 Å from it. Nearest to the guest are 2 O at 2.03 to 2.22 Å and 2 Be at 2.11 to 2.13 Å."}, "B": {"r2SCAN_energy_eV": 0.1, "is": "Sb on a site of O, with a displaced O atom 2.0 Å from it. Nearest to the guest are 1 O at 1.97 Å and 4 Be at 2.16 to 2.29 Å."}, "C": {"r2SCAN_energy_eV": 0.15, "is": "Sb on a site of O, with a displaced O atom 1.9 Å from it. Nearest to the guest are 1 O at 1.92 Å and 3 Be at 2.12 Å."}, "D": {"r2SCAN_energy_eV": 0.16, "is": "Sb 0.9 Å from a site of O, with a displaced Be atom 2.1 Å from it. Nearest to the guest are 2 O at 2.05 to 2.21 Å, 2 Be at 2.14 to 2.16 Å and 2 Be at 2.55 Å."}, "E": {"r2SCAN_energy_eV": 0.18, "is": "Sb on a site of O, with a displaced O atom 3.8 Å from it. Nearest to the guest are 1 O at 1.94 Å and 3 Be at 2.12 to 2.15 Å."}, "F": {"r2SCAN_energy_eV": 0.3, "is": "Sb on a site of O, with a displaced O atom 2.0 Å from it. Nearest to the guest are 1 O at 2.04 Å and 4 Be at 2.15 to 2.30 Å."}, "G": {"r2SCAN_energy_eV": 0.42, "is": "Sb 0.4 Å from a site of O, with a displaced O atom 2.0 Å from it. Nearest to the guest are 1 O at 2.00 Å, 3 Be at 2.08 to 2.13 Å, 1 O at 2.43 Å and 2 Be at 2.49 to 2.50 Å."}}, "hops": [{"hop": 1, "between": ["A", "E"], "largest_moves": "O by 1.1 Å, O by 1.0 Å and Sb by 0.8 Å", "r2SCAN_energies_along_it_eV": [0.0, 0.26, 0.53, 0.37, 0.18]}, {"hop": 2, "between": ["A", "G"], "largest_moves": "Sb by 1.4 Å, O by 1.2 Å and O by 1.0 Å", "r2SCAN_energies_along_it_eV": [0.0, 0.52, 1.21, 0.96, 0.92, 0.42], "is_the_highest": true}, {"hop": 3, "between": ["C", "G"], "largest_moves": "Be by 1.1 Å", "r2SCAN_energies_along_it_eV": [0.15, 0.35, 0.49, 0.46, 0.42]}, {"hop": 4, "between": ["C", "B"], "largest_moves": "O by 0.8 Å and O by 0.7 Å", "r2SCAN_energies_along_it_eV": [0.15, 0.45, 0.27, 0.14, 0.1]}, {"hop": 5, "between": ["F", "B"], "largest_moves": "O by 1.9 Å", "r2SCAN_energies_along_it_eV": [0.3, 0.36, 0.71, 0.6, 0.62, 0.1]}], "a_sequence_of_hops_that_repeats": [1, 1, 2, 3, 4, 5, 5, 4, 3, 2], "at_the_highest_saddle": "Nearest to the guest are 4 Be at 2.07 to 2.25 Å and 2 O at 2.09 to 2.13 Å."}, "r2SCAN_as_relaxed_by_sites_in_the_supercell_eV": {"144": 1.18, "432": 1.21, "144, for the larger cell's form and saddle": 1.18}, "structures": {"about": "The cells are the host's r²SCAN ones. The atoms are those within 4.5 Å of the guest, in Å from it, as r²SCAN relaxed them. The saddle needn't lie beside the lowest form.", "space_group": "P6_3mc (186)", "conventional_cell_ang": [[2.69, 0.0, 0.0], [-1.345, 2.33, 0.0], [0.0, 0.0, 4.37]], "supercell_ang": [[0.0, 13.979, 0.0], [-12.106, 6.99, 0.0], [0.0, 0.0, 17.479]], "lowest_form": ["Sb 0.00 0.00 0.00", "O 1.04 -0.60 1.63", "Be 0.95 -0.55 -1.81", "Be -1.37 0.79 1.43", "O -1.38 0.80 -1.54", "Be 2.01 0.59 1.52", "Be 0.49 -2.03 1.52", "Be -1.05 2.21 -0.84", "Be -2.44 -0.19 -0.84", "Be 1.68 1.97 -0.81", "Be -0.87 -2.44 -0.81", "O -1.13 2.34 0.86", "O -2.59 -0.19 0.86", "O 2.12 0.57 -1.68", "O 0.57 -2.12 -1.68", "O 1.81 2.13 0.88", "O -0.94 -2.63 0.88", "Be 0.37 2.87 1.36", "Be -2.30 -1.76 1.36", "O -1.00 0.58 2.99", "O 0.38 2.88 -1.40", "O -2.30 -1.77 -1.40", "Be 0.49 -0.28 3.18", "Be -1.06 0.61 -3.05", "O 3.24 -0.21 0.76", "O 1.80 -2.70 0.76", "Be 3.25 -0.23 -0.89", "Be 1.82 -2.70 -0.89", "O 0.45 -0.26 -3.44", "O 1.92 0.69 3.17", "O 0.36 -2.01 3.17", "Be 3.05 -1.76 1.34", "Be 1.96 0.63 -3.22", "Be 0.43 -2.01 -3.22", "O 3.14 -1.81 -1.42", "O -2.38 2.99 -1.38", "O -3.79 0.57 -1.38", "Be -2.42 3.01 1.38", "Be -3.82 0.59 1.38", "O 0.40 2.88 3.02", "O -2.30 -1.79 3.02", "Be 0.40 2.88 -3.04", "Be -2.30 -1.79 -3.04", "Be -0.95 2.11 3.55", "Be -2.31 -0.23 3.55", "O -0.94 2.13 -3.61", "O -2.32 -0.25 -3.61", "Be -3.69 2.13 -0.84", "O -3.72 2.15 0.82", "O 3.10 2.87 -1.37", "O -0.94 -4.12 -1.37", "Be 3.12 2.91 1.36", "Be -0.96 -4.16 1.36"], "highest_saddle": ["Sb 0.00 0.00 0.00", "Be 1.32 -0.77 -1.39", "O 0.93 -0.58 1.78", "O -1.16 0.95 -1.51", "Be -2.15 -0.61 -0.13", "Be -0.65 2.08 -0.54", "Be -0.89 0.51 2.01", "Be 2.01 1.79 -0.36", "O -0.70 2.08 1.64", "O 0.95 -2.32 -1.12", "O 2.48 0.32 -1.15", "O -2.20 -0.52 1.56", "Be -0.55 -2.73 -0.35", "Be -0.63 0.43 -2.80", "Be 2.17 0.32 1.94", "Be 0.80 -2.09 1.95", "O -2.00 -2.09 -0.89", "O 0.78 2.76 -0.98", "O 2.09 1.86 1.33", "O -0.58 -2.78 1.34", "O 0.87 -0.50 -3.02", "Be 0.73 2.67 1.91", "Be -1.97 -2.04 1.94", "O -3.35 0.28 -0.78", "O -2.03 2.86 -0.77", "Be 0.81 -2.26 -2.70", "Be 2.35 0.42 -2.72", "Be 3.60 -0.48 -0.37", "Be 2.20 -2.90 -0.36", "O -0.66 0.35 3.60", "O -1.92 -0.54 -3.18", "O 3.50 -0.46 1.29", "O 2.14 -2.84 1.30", "Be -1.93 -2.03 -2.54", "Be -3.27 1.89 -0.27", "Be 0.81 2.70 -2.63", "O -0.46 2.00 -3.32", "Be -2.02 2.77 1.96", "Be -3.43 0.34 1.96", "Be -1.86 2.56 -2.47", "Be -3.18 0.30 -2.45", "Be 0.76 -0.46 3.96", "O -3.32 1.89 1.39", "O 3.52 -2.05 -0.91", "O 2.17 0.36 3.60", "O 0.76 -2.10 3.61", "O -0.59 -2.85 -3.12", "O 2.18 1.92 -3.15", "Be 0.78 4.24 -0.34", "Be -3.31 -2.84 -0.33", "Be 3.45 -2.01 1.84", "O 3.46 2.65 -0.88", "O -0.57 -4.35 -0.87", "O 0.76 4.22 1.32"]}, "warnings_in_any_run_including_those_set_aside": {"cutoff_below_recommended": "The cutoff of 420 eV is below the recommended 500 eV.", "neb_end_point": "The first end point is at least 0.159 eV higher than another geometry on the same side of the energy maximum, so the barrier from this end point is underestimated.", "barrier_in_doubt": "The path is highest at an end point, so it has no barrier, to the accuracy of force_tolerance.", "lost_moment": "An atom or the cell lost its initial magnetic moment."}, "run_times": ["a first look at one charge, with several r²SCAN relaxations side by side, in our DFT code (145 atoms): 199 s on 16 vCPUs (AMD EPYC).", "a stretch of the search, which is many r²SCAN relaxations and elastic bands, in our DFT code, 5 runs (145 to 433 atoms): 542 to 6,407 s each on 16 vCPUs (AMD EPYC).", "r²SCAN single point, in our DFT code, 2 runs (145 atoms): 19 to 24 s each on 16 vCPUs (AMD EPYC).", "r²SCAN single point, at the higher cutoff and on the finer mesh, in our DFT code, 4 runs (433 atoms): 59 to 86 s each on 16 vCPUs (AMD EPYC).", "relaxations in r²SCAN and then in HSE06, in our DFT code, 3 runs (145 atoms): 85 to 95 s each on 16 vCPUs (AMD EPYC).", "elastic bands in r²SCAN and then in HSE06, with their ends' relaxations, in our DFT code (145 atoms): 578 s on 16 vCPUs (AMD EPYC).", "HSE06 single point, in our DFT code (145 atoms): 55 s on 16 vCPUs (AMD EPYC).", "r²SCAN single points that test a closed shell against spin-polarised states, in our DFT code, 2 runs (145 to 433 atoms): 60 to 150 s each on 16 vCPUs (AMD EPYC).", "r²SCAN and HSE06 single points that test a closed shell against spin-polarised states, in our DFT code (145 atoms): 171 s on 16 vCPUs (AMD EPYC)."]}